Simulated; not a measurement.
{"formula": "Sc6BiAs2S3", "space_group": "C2/m", "property": "plasma frequency and Fermi velocity", "method": {"name": "r²SCAN", "program": "The DFT code and BoltzTraP2 26.3.1", "known_error": "In our tests on 28 metals, its plasma frequencies missed the measured ones by 13% in the median and were mostly too high, most of all in the magnets Fe and FeSn, at 1.7 and 2.6 times the measured."}, "notes": ["BoltzTraP2 interpolated the bands from 4730 irreducible k-points. The sums over the Fermi surface are at 300 K, without spin–orbit coupling. The plasma frequency is Drude's, unscreened. All electrons are taken to have one mean free path λ, which isn't calculated. Correlations that make electrons heavier are left out."], "values": {"plasma_frequency_eV": 3.38, "rms_fermi_velocity_1e5_m_per_s": 4.75, "resistivity_times_mean_free_path_1e-16_ohm_m2": 21.5, "lowest_plasma_frequency_eV": 2.73, "highest_plasma_frequency_eV": 3.99, "resistivity_times_mean_free_path_along_best_axis_1e-16_ohm_m2": 16.5, "resistivity_times_mean_free_path_along_worst_axis_1e-16_ohm_m2": 31.1}, "structure": {"cell": {"a": 16.757, "b": 3.832, "c": 7.733, "beta": 103.21}, "sites": [["Sc", "4i", 0.1681, 0, 0.5829], ["Sc", "4i", 0.176, 0, 0.0919], ["Sc", "4i", 0.5004, 0, 0.2786], ["Bi", "2a", 0, 0, 0], ["As", "4i", 0.333, 0, 0.6659], ["S", "2c", 0, 0, 0.5], ["S", "4i", 0.3348, 0, 0.1679]], "relaxed_in": "r²SCAN", "starting_structure": "a calculated one from the Alexandria database"}, "ground_state": {"method": "r²SCAN", "program": "dft", "energy_above_hull_meV_per_atom": 61, "magnetic_order": "none"}, "notes_on_the_results": {"notes": ["The plasma frequency is 3.99 eV at 2° from a, 3.31 along b and 2.73 at 2° from the normal to the ab plane, with a root mean square of 3.38. On their own k-mesh, these sums have 0.39 states per eV and atom at the Fermi level.", "The resistivity times λ is 16.5 × 10⁻¹⁶ Ω m² along a, 21.3 along b and 31.1 normal to the ab plane, with a harmonic mean of 21.5."]}, "run_times": {"this_property": ["r²SCAN single point with band energies, 11 runs (12 atoms, 200 k-points): from 10 s (bands at 86 k-points) to 56 s (bands at 1,968 k-points) on 16 vCPUs (AMD EPYC), summing to 5.1 min.", "BoltzTraP2, band interpolation and Boltzmann transport, 4 runs (12 atoms, 5 bands): from 3 s (86 irreducible k-points) to 14 s (1,968 irreducible k-points) on 4 vCPUs (AMD EPYC), summing to 25 s.", "BoltzTraP2, band interpolation and Boltzmann transport (12 atoms, 5 bands, 4,730 irreducible k-points): 47 s on 32 vCPUs (AMD EPYC).", "Together these used 1.8 vCPU-hours."]}}